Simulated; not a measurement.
{"formula": "ZrBe5", "space_group": "P6/mmm", "property": "surface energy and work function", "of": {"face": "(1 0 -1 1)", "termination": "half a plane of Be, with Be at 0.43 Å and ZrBe2 at 1.30 Å beneath it as cut"}, "method": {"name": "r²SCAN on a slab", "program": "dft", "known_error": "In our r²SCAN tests, work functions were 0.2 eV too low on average and up to 0.7 (37 faces of 16 crystals), and five elements' mean surface energies within 21% of measurement; compounds' are untested."}, "notes": ["The surface stress is rough: in our test on one face of a metal, it went from 0.8 to 1.9 N/m with the mesh and the thickness.", "The cut leaves half of one plane on each side, and a face that ends in a whole plane can have very different values.", "The cut breaks 41.7 Be–Be (2.17 to 2.64 Å), 33.4 Zr–Be (2.64 to 2.86 Å) and 4.2 Zr–Zr (3.46 Å) bonds per nm², for the two new faces together.", "The slab is bare and stoichiometric. A learned potential (PET-OMat) chose its cut and starting positions, from which r²SCAN relaxed it. A reconstruction may have been missed, and no other thickness was tried."], "values": {"surface_energy_J_per_m2": 2.86, "work_function_eV": 4.63, "tensile_surface_stress_averaged_over_directions_N_per_m": 1.7, "outer_atoms_move_out_from_slab_middle_A": {"Be": -0.12}}, "structure": {"cell": {"a": 4.566, "c": 3.456}, "sites": [["Zr", "1a", 0, 0, 0], ["Be", "2c", "1/3", "2/3", 0], ["Be", "3g", 0.5, 0, 0.5]], "relaxed_in": "r²SCAN", "starting_structure": "a calculated one from the Materials Project", "slab": {"atoms": 60, "thickness_A": 13.0, "surface_cell": {"a": 5.73, "b": 8.63, "gamma": 76.0}}}, "ground_state": {"method": "r²SCAN", "program": "dft", "energy_above_hull_meV_per_atom": 0, "magnetic_order": "none"}, "notes_on_the_results": {"notes": ["Another cut of this face gives 2.75 J/m², as the mean of its two sides.", "Another cut of this face gives 2.76 J/m², as the mean of its two sides."]}, "run_times": {"this_property": ["The learned potential PET-OMat, first guess at the structure, which DFT may not use (6 atoms): 8 s on 4 vCPUs (AMD EPYC).", "The learned potential PET-OMat, screening and relaxations of candidate slabs, 3 runs (at most 112 atoms): from 41 s (1 face) to 2.8 min (12 faces) on 16 vCPUs (AMD EPYC), summing to 4.2 min.", "r²SCAN relaxation in a fixed cell, 5 runs (cell with vacuum): from 14 s (30 atoms, 64 k-points, 5 steps) to 2.5 min (60 atoms, 35 k-points, 6 steps) on 16 vCPUs, summing to 5.8 min.", "r²SCAN single point, 6 runs: from 17 s (30 atoms, 144 k-points, cell with vacuum) to 1.8 min (60 atoms, 70 k-points, cell with vacuum) on 16 vCPUs (Intel Xeon), summing to 5.2 min.", "r²SCAN single point, 3 runs (6 atoms): from 17 s (2,736 k-points) to 30 s (3,600 k-points) on 4 vCPUs (Intel Xeon), summing to 76 s.", "Together these used 4.1 vCPU-hours.", "These runs were for 5 cuts of its faces together."]}}